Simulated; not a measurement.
{"formula": "Ag2PdO2", "space_group": "C2/m", "property": "band gap", "method": {"name": "HSE06, without phonons or spin–orbit coupling, but for the values that name the coupling", "program": "dft", "known_error": "We have no test on such crystals, and in our tests on nine compounds of Pd, Pt or Ir without moments, none an oxide, fluoride or chloride, HSE06 missed the measured gap by 0.3 eV on average, either way."}, "notes": ["HSE06's band edges were sought on its k-mesh, at points where the ground state's bands lie at or near their edges, and where its own levels pointed to a narrower gap. So a place that symmetry doesn't fix is usually taken from those bands, and is only rough.", "Coordinates of k are in the reciprocal axes of the conventional cell."], "structure": {"cell": {"a": 10.014, "b": 2.996, "c": 5.104, "beta": 117.82}, "sites": [["Ag", "4i", 0.1785, 0, 0.7318], ["Pd", "2a", 0, 0, 0], ["O", "4i", 0.4003, 0, 0.7068]], "relaxed_in": "r²SCAN", "starting_structure": "a calculated one from the Alexandria database"}, "values": {"band_gap_eV": 1.57, "gap_type": "indirect", "valence_top_at": "near k = (0.63, 0.46, 0.12)", "conduction_bottom_at": "Γ", "least_direct_gap_eV": 1.92, "least_direct_gap_at": "near k = (0.92, 0, −0.34)", "band_gap_with_spin_orbit_eV": 1.57}, "ground_state": {"method": "r²SCAN", "program": "dft", "energy_above_hull_meV_per_atom": 49, "band_gap_eV": 0.75, "magnetic_order": "none"}, "notes_on_the_results": {"notes": ["Spin–orbit coupling doesn't change the gap in r²SCAN on this structure, and so is taken not to change HSE06's.", "The remaining notes are on the crystal's structure and ground state.", "Another structure of this formula, a measured one (COD 1509691) in space group Immm, lies 16 meV per atom below the crystal."]}, "run_times": {"this_property": ["HSE06 single point with band energies (5 atoms, 225 k-points, bands at 16 k-points): 14 s on 16 vCPUs (AMD EPYC).", "r²SCAN+SOC single point with band energies (5 atoms, 225 k-points, with a search for the band edges over many further k-points): 11 s on 16 vCPUs (AMD EPYC).", "Together these used 6.7 vCPU-minutes.", "Of these, the runs added for a study of the band edges with spin–orbit coupling (methods run: r²SCAN+SOC) used 2.9 vCPU-minutes.", "A calculation may also rest on runs that weren't added for it."]}}